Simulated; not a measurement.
{"material": "amorphous SiO₂/largely crystalline HfO₂ with an oxide layer of 50% Gd and 50% Yb", "family": "dipole layers between amorphous silica and largely crystalline hafnia", "design": {"dopant": "Gd", "codopant": "Yb", "share": 50}, "added_cations_1e14_per_cm2": {"Gd": 3.63, "Yb": 3.63}, "method": "Learned potentials made this structure. NEP89 quenched the two films, and PET-MAD relaxed them, and then, with every mass set to 25 u, melted the middle of the stack at 5000 K, held it at 3200 K for 4.5 ps, cooled it to 1400 K in 9 ps and then to 100 K, and relaxed it. r²SCAN in VASP at 420 eV (PAW, Γ point, dipole correction) then relaxed it for up to 12 steps, towards 0.12 eV/Å. Atoms tagged 0 stayed where the potentials put them, and those tagged 2 moved as one body. A threshold shift is the vacuum step of a blank, which is the same stack with a layer of HfO₂, less this stack's. The learned potential is poor for open 4f shells, so it melted Y in place of Gd, and only the DFT relaxation tells the two apart. There Gd is trivalent, with its 4f electrons held in the core, so their levels are left out of the gap. The learned potential is poor for open 4f shells, so it melted Lu in place of Yb, and only the DFT relaxation tells the two apart. There Yb is trivalent, with its 4f electrons held in the core, so their levels are left out of the gap. Our DFT code has no PAW file of Eu, Gd or Yb with 4f in the core, so VASP calculated these cells. The undoped ones are our DFT code's.", "check_against_measurements": "This method missed its check: for six elements, differences between mean shifts were 0.32 V off, where 0.25 was allowed and predicting no change gives 0.44. That supports a large change's direction, and not its size. The other quantities are unchecked. Measured with Gd alone, in other stacks: about −0.35 V from a cap of unknown dose, though +0.11 V without the gate's silicon overlayer (Caraveo-Frescas et al., Applied Physics Letters, 2012). No measured shift was compared for Yb.", "limits": "There is no silicon channel, gate metal or fixed charge, and the layer was put at the interface by hand. The potentials have no explicit long-range electrostatics. PET-MAD's energies favour large dipoles more than r²SCAN's do, so it probably exaggerates differences between layers. The slab's free faces can set its gap. The melt's height is fixed by an assumed volume for each oxide, which the added thickness mostly repeats.", "note": "This is one small glass. Its step scatters from glass to glass by 0.6 to 1.2 V, depending on the layer, so only the mean of many is a prediction. A state's shares are of its weight inside VASP's PAW spheres, and another division would give other shares.", "zero_of_the_shifts": "The blank only adds HfO₂ to HfO₂, which should shift nothing, yet its vacuum step lies 0.26 ± 0.05 V from that of the stack with no layer, for an unknown cause. So the zero of these shifts is unsure by about that much, and those from the blank were mostly more negative than the measured ones.", "threshold_shift_of_all_cells_V": {"mean": -0.424, "standard_error": 0.083, "cells": 128, "mean_from_the_stack_with_no_layer": -0.159}, "r2SCAN": {"vacuum_step_hafnia_less_silica_eV": -0.711, "slab_gap_eV": 4.304, "highest_filled_state_shares": {"O": 0.82, "Si": 0.0, "Hf": 0.02, "Yb": 0.16, "Gd": 0.0}, "lowest_empty_state_shares": {"O": 0.15, "Si": 0.0, "Hf": 0.85, "Yb": 0.0, "Gd": 0.0}, "threshold_shift_V": -0.969, "largest_force_left_eV_per_angstrom": 0.128, "dopants": {"Gd": {"effective_coordination_number": 5.22, "oxygen_bond_angstrom": 2.29, "share_of_its_oxygens_on_Si": 0.45, "share_of_its_oxygens_on_Hf": 0.65}, "Yb": {"effective_coordination_number": 5.03, "oxygen_bond_angstrom": 2.2, "share_of_its_oxygens_on_Si": 0.47, "share_of_its_oxygens_on_Hf": 0.68}}, "Si_O_Si_bridges": 42, "oxygens_on_one_Si": 13, "O_O_bonds": 0}, "structure_from_the_learned_potentials": {"cell_angstrom": [10.5, 10.5, 29.0], "elements": "O O Si O O Si O Si Si O O O Si O O O O O O O O O O Si O O O O O Si Si O Si Si O O O O Si O O O O Si Si O Si Si Si O O Si Si O Si O O O Si O O O Si O Si O O Si O O O Si O O Hf O O O Hf O Hf O O O O O O Hf O O Hf O O O O O Hf O Hf O Hf O Hf O Hf Hf O Hf Hf Hf O Hf O O Hf O O Hf O Hf O Hf O O O O O O O O Hf Hf O Hf O O O O Hf O Hf O O O O Yb O Gd O Gd O Gd O Yb O O Gd Yb O O O O Yb O", "tags": "10111001000001111011110001100110010111100010001010000010110100100001101012122121121112211211112112221122221222212121212211221221111211122221121211111111111111111111", "positions_angstrom": [[6.394, 7.469, 11.148], [4.267, 9.809, 8.732], [2.085, 7.6, 10.903], [1.722, 2.281, 11.671], [3.133, 0.811, 10.338], [1.011, 0.326, 6.684], [6.202, 9.382, 6.811], [8.09, 0.266, 12.106], [4.406, 6.244, 7.153], [1.91, 1.123, 5.583], [3.037, 5.492, 7.544], [6.726, 3.792, 5.123], [10.164, 8.204, 6.572], [1.158, 6.632, 9.932], [2.673, 6.736, 14.467], [3.663, 7.279, 11.031], [0.848, 4.543, 11.81], [7.624, 4.59, 7.542], [1.238, 7.427, 12.295], [7.196, 10.381, 13.406], [3.49, 4.261, 11.244], [1.995, 9.037, 10.19], [8.337, 10.475, 7.802], [10.288, 6.881, 9.113], [7.386, 8.302, 8.85], [1.815, 3.869, 9.298], [7.446, 1.566, 11.33], [5.408, 3.419, 7.405], [9.9, 5.67, 8.107], [1.236, 7.262, 13.944], [4.996, 7.189, 11.996], [10.489, 1.35, 7.39], [3.357, 1.663, 6.11], [1.971, 3.796, 10.92], [8.288, 2.269, 6.47], [4.248, 2.208, 12.391], [8.174, 9.482, 11.085], [8.652, 4.346, 13.665], [7.694, 8.105, 10.413], [9.252, 4.658, 5.62], [2.946, 2.609, 7.39], [0.332, 9.541, 5.958], [4.823, 7.989, 13.383], [2.288, 4.052, 7.719], [7.985, 3.82, 6.151], [8.599, 2.178, 9.106], [7.878, 2.856, 10.39], [4.647, 9.438, 7.19], [2.782, 10.138, 9.295], [0.233, 6.815, 5.936], [1.908, 10.267, 7.908], [6.268, 4.406, 8.394], [8.918, 1.454, 7.708], [4.84, 5.424, 5.787], [4.464, 3.981, 12.565], [10.433, 8.205, 8.186], [8.82, 7.246, 13.371], [6.577, 3.724, 9.828], [7.622, 9.087, 7.465], [9.066, 7.052, 10.299], [4.16, 0.255, 6.337], [5.475, 5.844, 8.362], [3.014, 1.221, 11.922], [4.175, 7.852, 6.943], [10.364, 5.351, 6.575], [8.543, 8.26, 6.412], [1.026, 4.237, 6.718], [7.124, 3.943, 14.148], [7.034, 2.638, 15.042], [4.233, 2.712, 5.193], [8.893, 3.8, 11.172], [5.255, 3.833, 5.808], [2.84, 2.557, 17.761], [6.759, 0.778, 23.816], [9.62, 0.564, 18.238], [6.762, 4.277, 23.826], [1.508, 0.776, 23.817], [9.328, 4.847, 16.506], [2.803, 9.518, 23.448], [2.892, 0.708, 19.477], [6.799, 5.864, 19.698], [9.529, 2.525, 22.057], [0.587, 9.622, 18.155], [0.01, 2.532, 18.267], [0.452, 7.769, 20.224], [9.2, 7.777, 23.869], [6.807, 6.024, 21.865], [9.651, 4.477, 18.416], [9.256, 0.272, 16.36], [6.804, 9.527, 21.859], [4.252, 4.152, 18.126], [0.42, 0.764, 20.183], [5.572, 9.869, 18.177], [5.993, 7.816, 20.046], [6.808, 2.534, 21.863], [0.955, 8.697, 14.614], [4.653, 6.151, 14.798], [1.556, 6.022, 21.865], [2.806, 2.521, 23.45], [6.76, 7.779, 23.818], [6.841, 9.742, 19.71], [0.373, 4.306, 20.201], [8.055, 9.524, 23.443], [4.276, 9.52, 22.057], [0.142, 0.775, 22.343], [8.056, 2.523, 23.447], [4.409, 0.653, 15.629], [8.056, 6.024, 23.45], [2.804, 6.019, 23.452], [0.141, 7.774, 22.344], [3.949, 7.771, 23.875], [6.607, 2.492, 19.742], [3.954, 4.27, 23.877], [8.549, 9.275, 18.869], [5.39, 7.772, 22.347], [2.864, 4.394, 19.55], [4.278, 6.022, 22.064], [4.065, 0.766, 17.651], [1.507, 7.771, 23.82], [0.145, 4.275, 22.347], [5.462, 5.891, 18.222], [1.786, 9.515, 19.696], [9.2, 0.772, 23.868], [9.527, 9.526, 22.051], [7.899, 3.966, 19.272], [3.948, 0.766, 23.87], [1.558, 2.531, 21.863], [0.715, 5.924, 18.102], [8.576, 6.294, 18.963], [5.609, 0.793, 20.335], [8.742, 6.132, 15.095], [5.395, 4.274, 22.351], [6.685, 5.384, 14.89], [1.634, 2.465, 19.537], [5.524, 4.249, 20.235], [4.28, 2.524, 22.063], [1.554, 9.522, 21.861], [9.204, 4.273, 23.87], [5.39, 0.772, 22.345], [2.931, 7.72, 19.452], [1.721, 6.09, 19.8], [1.511, 4.274, 23.825], [3.122, 9.516, 17.265], [9.528, 6.024, 22.061], [0.9, 2.881, 14.536], [1.904, 4.467, 15.205], [4.75, 7.722, 15.953], [9.857, 7.776, 18.061], [3.021, 0.054, 13.004], [5.66, 1.357, 14.02], [0.318, 5.954, 14.346], [9.272, 9.531, 14.667], [5.416, 2.48, 18.095], [10.32, 2.666, 12.898], [7.957, 1.117, 19.275], [6.089, 3.559, 12.915], [3.357, 9.275, 14.963], [4.569, 7.967, 18.048], [9.544, 0.615, 12.752], [3.713, 4.204, 14.012], [3.722, 5.04, 16.409], [5.032, 5.674, 12.598], [9.589, 5.722, 12.097], [8.908, 7.818, 16.066]]}, "structure_after_r2SCAN": {"cell_angstrom": [10.5, 10.5, 29.0], "elements": "O O Si O O Si O Si Si O O O Si O O O O O O O O O O Si O O O O O Si Si O Si Si O O O O Si O O O O Si Si O Si Si Si O O Si Si O Si O O O Si O O O Si O Si O O Si O O O Si O O Hf O O O Hf O Hf O O O O O O Hf O O Hf O O O O O Hf O Hf O Hf O Hf O Hf Hf O Hf Hf Hf O Hf O O Hf O O Hf O Hf O Hf O O O O O O O O Hf Hf O Hf O O O O Hf O Hf O O O O Yb O Gd O Gd O Gd O Yb O O Gd Yb O O O O Yb O", "tags": "10111001000001111011110001100110010111100010001010000010110100100001101012122121121112211211112112221122221222212121212211221221111211122221121211111111111111111111", "positions_angstrom": [[6.444, 7.588, 11.119], [4.267, 9.809, 8.732], [2.14, 7.637, 10.828], [1.763, 2.356, 11.657], [3.13, 0.884, 10.28], [1.011, 0.326, 6.684], [6.202, 9.382, 6.811], [8.207, 0.343, 11.979], [4.406, 6.244, 7.153], [1.91, 1.123, 5.583], [3.037, 5.492, 7.544], [6.726, 3.792, 5.123], [10.164, 8.204, 6.572], [1.162, 6.652, 9.925], [2.744, 6.776, 14.483], [3.719, 7.3, 10.806], [0.892, 4.597, 11.79], [7.624, 4.59, 7.542], [1.404, 7.522, 12.263], [7.338, 10.373, 13.268], [3.511, 4.362, 11.168], [1.991, 9.093, 10.178], [8.337, 10.475, 7.802], [10.288, 6.881, 9.113], [7.386, 8.302, 8.85], [1.801, 3.882, 9.281], [7.433, 1.627, 11.31], [5.408, 3.419, 7.405], [9.9, 5.67, 8.107], [1.338, 7.306, 13.889], [4.999, 7.286, 11.838], [10.489, 1.35, 7.39], [3.357, 1.663, 6.11], [2.0, 3.856, 10.896], [8.288, 2.269, 6.47], [4.309, 2.317, 12.246], [8.316, 9.566, 10.957], [8.753, 4.415, 13.546], [7.759, 8.166, 10.396], [9.252, 4.658, 5.62], [2.946, 2.609, 7.39], [0.332, 9.541, 5.958], [4.721, 8.126, 13.171], [2.288, 4.052, 7.719], [7.985, 3.82, 6.151], [8.599, 2.178, 9.106], [7.897, 2.909, 10.367], [4.647, 9.438, 7.19], [2.787, 10.177, 9.282], [0.233, 6.815, 5.936], [1.908, 10.267, 7.908], [6.268, 4.406, 8.394], [8.918, 1.454, 7.708], [4.84, 5.424, 5.787], [4.514, 4.083, 12.471], [10.433, 8.205, 8.186], [8.825, 7.299, 13.202], [6.57, 3.738, 9.824], [7.622, 9.087, 7.465], [9.082, 7.078, 10.27], [4.16, 0.255, 6.337], [5.475, 5.844, 8.362], [3.059, 1.318, 11.86], [4.175, 7.852, 6.943], [10.364, 5.351, 6.575], [8.543, 8.26, 6.412], [1.026, 4.237, 6.718], [7.217, 4.011, 13.984], [7.192, 2.662, 14.818], [4.233, 2.712, 5.193], [8.923, 3.879, 11.084], [5.255, 3.833, 5.808], [3.479, 2.726, 17.438], [7.383, 0.942, 23.273], [10.25, 0.739, 17.806], [7.386, 4.441, 23.283], [2.132, 0.94, 23.274], [9.56, 4.966, 16.211], [3.427, 9.682, 22.905], [3.485, 0.927, 19.184], [7.475, 6.022, 19.217], [10.153, 2.689, 21.514], [1.198, 9.808, 17.578], [0.627, 2.72, 17.788], [1.087, 7.925, 19.628], [9.824, 7.941, 23.326], [7.431, 6.188, 21.322], [10.207, 4.598, 18.009], [9.682, 0.46, 15.978], [7.428, 9.691, 21.316], [4.876, 4.327, 17.813], [1.013, 0.919, 19.65], [6.299, 9.976, 17.643], [6.652, 7.972, 19.546], [7.432, 2.698, 21.32], [1.022, 8.712, 14.615], [4.77, 6.275, 14.609], [2.18, 6.186, 21.322], [3.43, 2.685, 22.907], [7.384, 7.943, 23.275], [7.521, 9.907, 19.198], [0.971, 4.483, 19.709], [8.679, 9.688, 22.9], [4.9, 9.684, 21.514], [0.766, 0.939, 21.8], [8.68, 2.687, 22.904], [4.663, 0.72, 15.485], [8.68, 6.188, 22.907], [3.428, 6.183, 22.909], [0.765, 7.938, 21.801], [4.573, 7.935, 23.332], [7.242, 2.645, 19.248], [4.578, 4.434, 23.334], [9.258, 9.447, 18.465], [6.014, 7.936, 21.804], [3.467, 4.564, 19.188], [4.902, 6.186, 21.521], [4.747, 0.937, 17.512], [2.131, 7.935, 23.277], [0.768, 4.439, 21.804], [6.176, 6.023, 17.714], [2.45, 9.637, 19.097], [9.824, 0.936, 23.325], [10.151, 9.69, 21.508], [8.524, 4.14, 18.952], [4.572, 0.93, 23.327], [2.182, 2.695, 21.32], [1.344, 5.914, 17.466], [9.276, 6.452, 18.591], [6.18, 0.949, 19.752], [8.764, 6.241, 14.926], [6.019, 4.438, 21.808], [6.769, 5.436, 14.726], [2.233, 2.636, 19.103], [6.121, 4.407, 19.701], [4.904, 2.688, 21.52], [2.178, 9.686, 21.318], [9.828, 4.437, 23.328], [6.014, 0.936, 21.802], [3.58, 7.745, 19.062], [2.292, 6.224, 19.267], [2.135, 4.438, 23.282], [3.697, 9.658, 17.358], [10.152, 6.188, 21.518], [1.126, 3.059, 14.529], [2.067, 4.638, 15.341], [4.991, 7.901, 15.662], [10.459, 7.927, 17.476], [3.095, 0.178, 12.964], [5.786, 1.401, 13.775], [0.347, 6.056, 14.2], [9.324, 9.59, 14.443], [6.046, 2.659, 17.63], [10.44, 2.787, 12.989], [8.581, 1.275, 18.82], [6.155, 3.673, 12.768], [3.463, 9.416, 14.91], [5.242, 8.076, 17.728], [9.652, 0.757, 12.585], [3.812, 4.318, 13.934], [4.07, 5.274, 16.261], [5.082, 5.783, 12.465], [9.649, 5.747, 12.013], [8.874, 7.923, 15.888]]}, "run_times": ["melt and quench of 2 cells with the learned potential PET-MAD, 64 runs (164 atoms): 2,868 to 4,470 s each on 4 vCPUs (AMD EPYC, Intel Xeon).", "r²SCAN relaxation in VASP, 128 runs (164 atoms): 917 to 5,126 s each on 16 vCPUs (AMD EPYC, Intel Xeon).", "HSE06 single point in VASP, 4 runs (164 atoms): 1,371 to 2,022 s each on 16 vCPUs (AMD EPYC, Intel Xeon)."]}